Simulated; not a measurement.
{"film": "amorphous In–Ga oxide (In:Ga = 1:5)", "defect": "one H in an oxygen vacancy", "series": "Single H atoms in oxygen vacancies in amorphous In–Ga oxide (In:Ga = 1:5), from site to site", "method": "Plane-wave PAW DFT in our DFT code, at the one k-point (¼, ¼, ¼) and at the film's own fixed lattice. r²SCAN found the structures, with the middle of a smooth cutoff at 330 eV in the searches and then at 540 eV. HSE06, DD-PBE0 and HISS are single points at those structures, at 510 eV. DD-PBE0 has 1/ε∞ = 0.298 of exact exchange, by the film's calculated ε∞, and HISS is a double range-separated hybrid. An even number of electrons was relaxed without spin, and then tested for a lower magnetic state in r²SCAN, but in the hybrids only at saddles with a narrow gap. \"HSE06, relaxed\" is no single point, but has each structure converged again in HSE06. At each charge DFT relaxed starting structures about the site, and for a full shell that stayed there a learned potential proposed more. The lowest form at the site was taken, which needn't be the lowest in the cell. Where hops were searched, it then settled, step by step, into any lower minimum that it reaches with its electrons kept, either over less than 0.2 eV or, if that minimum is no hop away, by a way no higher than its lowest hop. Values are for the settled form unless they say otherwise. Only forms with the H on metal were searched, and a hydroxyl beside trapped electrons may lie lower. Further electrons count as the defect's if a metal within 4.2 Å of the H has a good share of them, so their trap may be a new bond beside it. Some starts at −1 moved metals or an O by 1 to 3 Å to make room for one, and how fast such a form arises is unknown. The learned potential followed up only the first round of those starts, and only where that gave a new or lower form. A formation energy has the Fermi level at the conduction edge, counts O from ½O₂ and H from ½H₂ at rest, and has Kumagai and Oba's correction for a charge's images. A level (q/q′) is the Fermi level at which those charges tie. Levels are counted from the same method's conduction edge in the perfect cell, with its atoms at rest, so a negative one is in the gap and a positive one in the band. That edge is at Γ, from a 2×2×2 mesh. Electrons that spread over more than a quarter of the atoms are the band's, and give no value. Atoms' shares and charges, lengths and harmonic wavenumbers are r²SCAN's. A free energy adds the ideal gas and three modes for each atom that comes or goes, and no other change in the film's vibrations or edges. To see whether the glass itself had relaxed, each full shell's form was undone, with any missing O put back in the best of up to 25 holes. A form one hop away wasn't, and may include such a gain. It's the end of one of the lowest few hops, and others may end lower. In, Ga and Zn count as bonded to O within 2.65, 2.35 and 2.5 Å, and to H within 2.45, 2.2 and 2.25. A bond to O is broken or made if it passes that by 0.15 Å on both sides. Coordinates are in Å from the O, the vacant site, the H or the middle of two H.", "film's_making": "The film is modelled by 8 cubic, periodic and stoichiometric cells of 180 atoms, with no surface and no hydrogen of their own. A learned potential cooled each from a melt, at 10 K/ps from 1,900 to 700 K, at no pressure. r²SCAN relaxed the cells to zero pressure, though a cube keeps a shear stress of about 1 GPa, and aged them: it put a vacancy (neutral, and +2) or a proton at each O, or a hydride beside each metal atom, relaxed, undid that and relaxed again, and kept any form that was over 0.04 eV lower with no O–O or metal–metal bond. A wider search can still find lower ones. A sputtered or ALD film isn't made so, and its structure may differ.", "known_errors": "At 34 sites r²SCAN's search was repeated with twice the effort and another seed. Of their 60 forms, 49 kept their energy within 0.05 eV. Seven came out lower, by up to 0.4 eV (about 30% of r²SCAN's gap), and four higher, by up to 0.75. Forms in five compositions were relaxed again in cells eight times as large, in r²SCAN at the lower cutoff and with no new search. Some bare vacancies then gave their electrons to the band, and fell by 0.4 to 1.5 eV (30% of r²SCAN's gap or more), so the small cell can hold forms that a film wouldn't. They were all three neutral ones whose filled level lay within 0.3 eV of the conduction edge, three of 13 from there to 0.7, and seven of nine at +1 within 0.6, but none of 13 deeper forms. With electrons kept at the defect, 39 levels moved by 0.05 eV (root mean square; 4% of that gap), and 81 formation energies by 0.06, but 20 others, in which more than five atoms move over 0.5 Å, by 0.18 (15%). At the same structures, 16 r²SCAN levels differed in VASP by 0.04 eV, and 40 formation energies by 0.07 (root mean squares; 3 and 5% of the gap). From each method's conduction edge, 29 levels lay on average 0.57 eV higher in r²SCAN than in the RPA with G₀W₀'s edge, and 0.40 higher in HSE06 (19 and 14% of G₀W₀'s gap). DD-PBE0's and HISS's differed from the RPA's by 2 and 5% of it (root mean squares), though their gaps are 17% wider. Those tests were made before starts that rearrange the film were added at −1. With about twice the starts, that form's energy then stayed within 0.05 eV at 11 of 16 sites, fell at two, by up to 0.7 eV (about half of r²SCAN's gap), and rose at three, by up to 0.5. In cells eight times as large, 20 forms with two electrons trapped beside one H were relaxed again too. Five of the nine whose filled level lay over r²SCAN's conduction edge or within 0.3 eV of it gave them to the band, but none of 11 deeper ones. With their electrons kept, their levels moved by 0.05 eV (root mean square; 3% of r²SCAN's gap). ", "lab_check": "We found no measured thermodynamic level or formation energy of this defect in an amorphous film, so those and their trends with composition are unchecked. In crystalline ZnO, r²SCAN makes H on an O site a shallow donor, as is observed. Five of hydrogen's harmonic wavenumbers in crystalline ZnO and In₂O₃ were 5.3% from measured ones in r²SCAN (root mean square, with the stretches' anharmonicity taken out), which just misses our bar of 5%. This defect's two were 8% low and 5% high. HSE06's gap of amorphous InGaZnO₄ is 21% under measured ones, and DD-PBE0's and HISS's are 8 to 9% over.", "cell": {"atoms": "In12 Ga60 O108", "side_Å": 13.06, "film's_density_g/cm³": 5.5}, "site": "cell 3, site 167 (Ga3), an O that was chosen at random, apart from its cell's others", "that_O_in_the_perfect_film": {"its_metals_(and_how_many_O_each_has)": "Ga at 1.85 Å (4 O), Ga at 1.87 Å (5 O), Ga at 1.93 Å (5 O)", "Bader_charge_e": -1.32, "electron's_potential_energy_over_the_mean_at_O_eV": -0.02, "atoms_within_3.5_Å_xyz": "O 0.00 0.00 0.00; Ga 0.46 -1.19 1.33; Ga -1.71 -0.02 -0.75; Ga 1.63 0.80 -0.64; O 0.58 2.41 -1.14; O 2.15 -0.66 1.57; O 2.46 -0.84 -1.28; O -1.68 -1.63 -1.75; O -2.57 -1.22 0.78; O -0.02 -2.89 0.72; O -1.66 1.09 -2.42; O -0.74 2.49 1.76; O -2.86 1.30 -0.06; O 2.28 2.07 0.63; O -0.66 -1.14 2.87; O 0.48 -0.27 -3.15"}, "cell's_gap_eV": {"r²SCAN": 2.07, "HSE06": 3.22, "DD-PBE0": 4.42, "HISS": 4.27, "HSE06, relaxed": 3.26}, "calculated_static_permittivity_in_the_correction": 11.8, "charges": [{"charge": "+1", "starting_structures": "24", "hydrogen_is": "H on metal", "hydrogen": [{"nearest_O_Å": 2.604, "its_metals": "Ga at 1.66 Å (3 O), Ga at 1.78 Å (4 O)", "Bader_charge_e": -0.48}], "from_the_chosen_site_Å": 0.43, "film's_change": {"furthest_move": "O by 0.50 Å", "bonds_made": "2 Ga–O"}, "atoms_within_3.5_Å_xyz": "H 0.00 0.00 0.00; Ga 0.71 -1.01 1.11; Ga -1.54 0.00 -0.89; O 0.95 2.16 -1.11; O 2.39 -0.23 1.06; O -2.30 -1.13 0.61; Ga 2.39 0.93 -0.63; O -1.29 -1.55 -1.90; O 0.36 -2.73 0.55; O -0.32 -0.99 2.69; O -2.51 1.42 -0.18; O -0.33 2.54 1.60; O -1.31 1.09 -2.53; O 2.84 -0.71 -1.46; Ga -2.19 -0.73 2.45; Ga -0.38 -3.20 -1.19; Ga -2.11 2.30 1.43; O 0.86 -0.17 -3.32", "H's_wavenumbers_cm⁻¹": [1640, 1048, 654], "formation_energy_eV": {"r²SCAN": 4.01, "HSE06": 4.09, "DD-PBE0": 4.63, "HISS": 4.74}, "of_which_the_images'_correction_in_r²SCAN_eV": 0.13, "to_add_for_a_free_energy_eV": {"for its O, against 0.2 bar of O₂": {"100 °C": -0.4}, "for its H, against 0.05 bar of H₂": {"100 °C": 0.32, "250 °C": 0.44}, "note": "Those two gases can't be in equilibrium together. In H₂, water sets a far lower potential for O, which wasn't calculated."}}, {"charge": "0", "starting_structures": "12, of which 6 gave electrons to the conduction band", "hydrogen_is": "H on metal", "hydrogen": [{"nearest_O_Å": 2.289, "its_metals": "Ga at 1.57 Å (3 O), Ga at 1.76 Å (4 O)", "Bader_charge_e": -0.45}], "trapped_electrons": {"of_the_highest_filled_level": "In with 5 O has 22% (and gains 0.37 e), Ga with 4 O has 15% (and gains 0.20 e)", "closest_of_those_metals": "In–Ga at 3.12 Å, against 3.54 in the perfect film"}, "from_the_chosen_site_Å": 0.77, "film's_change": {"furthest_move": "O by 1.10 Å", "move_over_0.5_Å": "2 O", "bonds_broken": "1 In–O and 1 Ga–O", "bonds_made": "2 In–O and 3 Ga–O"}, "trapped_electrons'_Kohn–Sham_level_eV": {"r²SCAN": -0.27, "HSE06": -0.76, "DD-PBE0": -1.76, "HISS": -1.23, "HSE06, relaxed": -0.88}, "formation_energy_eV": {"r²SCAN": 5.04, "HSE06": 5.0, "DD-PBE0": 5.1, "HISS": 5.46, "HSE06, relaxed": 5.0}}, {"charge": "−1", "starting_structures": "59, of which 27 gave electrons to the conduction band, 3 trapped their charge elsewhere in the film and 2 went to another place or bonding", "hydrogen_is": "H on metal", "hydrogen": [{"nearest_O_Å": 2.291, "its_metals": "Ga at 1.54 Å (3 O), Ga at 1.93 Å (4 O)", "Bader_charge_e": -0.42}], "trapped_electrons": {"of_the_highest_filled_level": "Ga with 3 O has 21% (and gains 0.59 e), In with 4 O has 19% (and gains 0.59 e)", "closest_of_those_metals": "Ga–In at 2.58 Å, against 3.54 in the perfect film"}, "from_the_chosen_site_Å": 1.02, "film's_change": {"furthest_move": "O by 1.42 Å", "move_over_0.5_Å": "2 O, 1 In and 1 Ga", "bonds_broken": "2 In–O and 2 Ga–O", "bonds_made": "2 In–O and 3 Ga–O"}, "atoms_within_3.5_Å_xyz": "H 0.00 0.00 0.00; Ga 0.99 -0.94 0.72; Ga -0.64 0.47 -1.75; O 1.07 1.17 -1.65; O -2.17 -1.12 0.27; O 0.00 -1.06 2.32; O -2.03 1.36 -0.80; O -0.07 2.58 0.98; O 0.76 -2.66 0.06; O 2.75 -0.25 0.53; Ga -1.87 -0.74 2.01; O -0.85 -1.30 -2.40; Ga -1.85 2.24 0.85; Ga 2.77 0.78 -1.15; O -2.57 1.02 2.06; Ga -0.01 -3.05 -1.67", "H's_wavenumbers_cm⁻¹": [2064, 867, 592], "trapped_electrons'_Kohn–Sham_level_eV": {"r²SCAN": -0.76, "HSE06": -1.44, "DD-PBE0": -2.48, "HISS": -2.04, "HSE06, relaxed": -1.52}, "formation_energy_eV": {"r²SCAN": 4.97, "HSE06": 4.6, "DD-PBE0": 4.19, "HISS": 4.6, "HSE06, relaxed": 4.58}, "of_which_the_images'_correction_in_r²SCAN_eV": 0.08, "to_add_for_a_free_energy_eV": {"for its O, against 0.2 bar of O₂": {"100 °C": -0.4}, "for its H, against 0.05 bar of H₂": {"100 °C": 0.33}, "note": "Those two gases can't be in equilibrium together. In H₂, water sets a far lower potential for O, which wasn't calculated."}}], "level_(+1/−1)_from_the_conduction_edge_eV": {"r²SCAN": 0.48, "HSE06": 0.25, "DD-PBE0": -0.22, "HISS": -0.07}, "stable_charge_at_the_conduction_edge,_before_any_hop": {"r²SCAN": "+1", "HSE06": "+1", "DD-PBE0": "−1", "HISS": "−1"}, "those_methods_agree_on_it": false, "notes": ["At charge +1, relaxing in HSE06 led to another structure, with a move of 0.9 Å, so that has no value.", "At charge 0, in r²SCAN, the highest filled level lies over the conduction edge or within 0.6 eV of it, so in a larger cell the band may take its electrons.", "At charge −1, a start in which the vacancy or its H went to another place or bonding lay 1.0 eV lower in the search."], "note_on_the_runs": "A run of rough relaxations has up to four, with the time of all and the steps of the longest.", "run_times": ["rough r²SCAN relaxations of a search, in our DFT code, 44 runs (180 atoms): 92 to 2,016 s each on 4 vCPUs (AMD EPYC, Intel Xeon).", "relaxations with a learned potential, and not DFT, 2 runs (180 atoms): 5 to 9 s each on one shared H100.", "r²SCAN relaxation and single point, in our DFT code, 4 runs (180 atoms): 192 to 523 s each on 8 vCPUs (AMD EPYC, Intel Xeon).", "single points in HSE06, DD-PBE0, HISS, with the search for lower states, in our DFT code, 4 runs (180 atoms): 43 to 206 s each on one H100.", "HSE06 relaxation and single point, in our DFT code, 4 runs (180 atoms): 24 to 77 s each on one H100.", "r²SCAN force constants by finite differences, in our DFT code, 3 runs (180 atoms): 282 to 510 s each on 8 vCPUs (Intel Xeon).", "the molecule O₂ in each method, in our DFT code (2 atoms): 52 s on one H200.", "the molecule H₂ in each method, in our DFT code (2 atoms): 52 s on one H200.", "single points in r²SCAN, HSE06, DD-PBE0, HISS, with the search for lower states, in our DFT code (180 atoms): 137 s on one H100.", "single points in HSE06, with the search for lower states, in our DFT code (180 atoms): 44 s on one H100."]}